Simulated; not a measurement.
{"material": "amorphous P₂Ti₂O₉ on 4H-SiC", "family": "amorphous insulators on GaN and silicon carbide", "design": {"channel": "4H-SiC", "host": "P", "guest": "Ti", "share": 0.5, "nitrogen": 0}, "what": "one periodic stack of amorphous P₂Ti₂O₉ and 4H-SiC(0001), with two interfaces", "formula": "Ti16C120H24O84P16Si120", "method": "Quenched from the melt with the learned potential PET-MAD, and partly relaxed in r²SCAN with the channel's inner planes held. The barriers use this stack's line-up, HSE06 edges for the channel, and dielectric-dependent PBE0 edges for the vibrating glass. The channel is two mirrored halves, whose backs are capped with hydrogen and face each other across a gap.", "check_against_measurements": {"summary": "Barriers for holes were compared with 18 photoemission values from three groups, mostly of simple oxides on GaN. A change of insulator within one group's values was 0.63 eV off, against 1.03 eV for predicting no change, but among the metal oxides alone it was hardly better than predicting no change. Barriers for electrons failed the same check (1.6 eV off, no better than no change), and oxynitrides, the interface's own dipole and the other properties are unchecked.", "properties": {"barrier for holes": {"bar": "missed, with an error in a change of 0.63 eV, where 0.5 was allowed and predicting no change gives 1.03", "least_change_taken_as_resolved": "0.65 eV"}}, "failed": {"barrier for electrons": "an error in a change of 1.63 eV, against a bar of 0.50 and 1.60 for predicting no change"}}, "known_limit": "Against 12 measured cases on GaN and SiC, ten of this method's conduction edges were within about 0.8 eV, as often high as low. MgO's was about 3 eV too low, and that of an oxide of Al and Ti 1.5 eV too high. So a change in the barrier for electrons between insulators was no better than predicting none.", "caveats": ["By our own rule, a cell is partly crystallised if its cations' strongest Bragg peak is over half a perfect crystal's. Glassy ones have 0.15 to 0.4 of it, and some lie between.", "The hybrid's gaps of these glasses can miss those of real films by about 2 eV either way. Silica's is 9.9 eV against a measured 8.9 (Afanas'ev and Stesmans, 2000), and MgO's barriers on GaN are 2.3 eV for holes and 0.1 for electrons, against a measured 1.2 and 2.8 (Supardan and colleagues, 2019)."], "quench_ps": 14.1, "partly_crystallised": false, "strongest_bragg_peak_of_the_cations": 0.238, "barriers_ev": {"electrons": 1.189, "holes": 1.705}, "r2scan_gap_at_one_k_point_ev": 2.1, "largest_force_left_ev_angstrom": 0.667, "structure_from_learned_potential": {"lattice_angstrom": [[9.228, 5.328, 0.0], [-9.228, 5.328, 0.0], [0.0, 0.0, 49.658]], "sites_fractional": [["Si", 0.0033, 0.5042, 0.5524], ["Si", 0.1743, 0.8362, 0.5511], ["Si", 0.0013, 0.0064, 0.5517], ["Si", 0.1677, 0.3378, 0.5516], ["Si", 0.3318, 0.6683, 0.5507], ["Si", 0.326, 0.1647, 0.5536], ["Si", 0.5039, 0.5146, 0.5528], ["Si", 0.6724, 0.8389, 0.5501], ["Si", 0.4998, 0.0006, 0.5515], ["Si", 0.6647, 0.3424, 0.5524], ["Si", 0.8417, 0.6684, 0.5526], ["Si", 0.833, 0.1741, 0.553], ["C", 0.1668, 0.6678, 0.538], ["C", 0.3362, 0.0047, 0.5391], ["C", 0.1665, 0.1709, 0.539], ["C", 0.3355, 0.5041, 0.5391], ["C", 0.5019, 0.8344, 0.5388], ["C", 0.4949, 0.3384, 0.5412], ["C", 0.674, 0.6712, 0.5394], ["C", 0.8349, 0.0074, 0.5394], ["C", 0.6651, 0.1719, 0.5404], ["C", 0.8359, 0.5016, 0.5391], ["C", 0.0046, 0.8379, 0.5401], ["C", 0.0004, 0.3369, 0.5396], ["Si", 0.1663, 0.6664, 0.5007], ["Si", 0.3338, 0.0011, 0.5012], ["Si", 0.1668, 0.1675, 0.5013], ["Si", 0.3339, 0.5003, 0.5011], ["Si", 0.5001, 0.8334, 0.5009], ["Si", 0.4984, 0.3342, 0.5021], ["Si", 0.668, 0.6668, 0.5012], ["Si", 0.8338, 0.0018, 0.5012], ["Si", 0.6664, 0.1679, 0.5017], ["Si", 0.834, 0.5001, 0.5013], ["Si", 0.0007, 0.8339, 0.5016], ["Si", 0.9997, 0.3338, 0.5014], ["C", 0.1667, 0.5, 0.4886], ["C", 0.3333, 0.8333, 0.4886], ["C", 0.1667, 1.0, 0.4886], ["C", 0.3333, 0.3333, 0.4886], ["C", 0.5, 0.6667, 0.4886], ["C", 0.5, 0.1667, 0.4886], ["C", 0.6667, 0.5, 0.4886], ["C", 0.8333, 0.8333, 0.4886], ["C", 0.6667, 1.0, 0.4886], ["C", 0.8333, 0.3333, 0.4886], ["C", 0.0, 0.6667, 0.4886], ["C", 0.0, 0.1667, 0.4886], ["Si", 0.1667, 0.5, 0.4505], ["Si", 0.3333, 0.8333, 0.4505], ["Si", 0.1667, 1.0, 0.4505], ["Si", 0.3333, 0.3333, 0.4505], ["Si", 0.5, 0.6667, 0.4505], ["Si", 0.5, 0.1667, 0.4505], ["Si", 0.6667, 0.5, 0.4505], ["Si", 0.8333, 0.8333, 0.4505], ["Si", 0.6667, 1.0, 0.4505], ["Si", 0.8333, 0.3333, 0.4505], ["Si", 0.0, 0.6667, 0.4505], ["Si", 0.0, 0.1667, 0.4505], ["C", 0.1667, 0.6667, 0.4378], ["C", 0.3333, 0.0, 0.4378], ["C", 0.1667, 0.1667, 0.4378], ["C", 0.3333, 0.5, 0.4378], ["C", 0.5, 0.8333, 0.4378], ["C", 0.5, 0.3333, 0.4378], ["C", 0.6667, 0.6667, 0.4378], ["C", 0.8333, 0.0, 0.4378], ["C", 0.6667, 0.1667, 0.4378], ["C", 0.8333, 0.5, 0.4378], ["C", 0.0, 0.8333, 0.4378], ["C", 0.0, 0.3333, 0.4378], ["Si", 0.1667, 0.6667, 0.3997], ["Si", 0.3333, 0.0, 0.3997], ["Si", 0.1667, 0.1667, 0.3997], ["Si", 0.3333, 0.5, 0.3997], ["Si", 0.5, 0.8333, 0.3997], ["Si", 0.5, 0.3333, 0.3997], ["Si", 0.6667, 0.6667, 0.3997], ["Si", 0.8333, 0.0, 0.3997], ["Si", 0.6667, 0.1667, 0.3997], ["Si", 0.8333, 0.5, 0.3997], ["Si", 0.0, 0.8333, 0.3997], ["Si", 0.0, 0.3333, 0.3997], ["C", 1.0, 0.5, 0.3872], ["C", 0.1667, 0.8333, 0.3872], ["C", 0.0, 0.0, 0.3872], ["C", 0.1667, 0.3333, 0.3872], ["C", 0.3333, 0.6667, 0.3872], ["C", 0.3333, 0.1667, 0.3872], ["C", 0.5, 0.5, 0.3872], ["C", 0.6667, 0.8333, 0.3872], ["C", 0.5, 1.0, 0.3872], ["C", 0.6667, 0.3333, 0.3872], ["C", 0.8333, 0.6667, 0.3872], ["C", 0.8333, 0.1667, 0.3872], ["Si", 1.0, 0.5, 0.349], ["Si", 0.1667, 0.8333, 0.349], ["Si", 0.0, 0.0, 0.349], ["Si", 0.1667, 0.3333, 0.349], ["Si", 0.3333, 0.6667, 0.349], ["Si", 0.3333, 0.1667, 0.349], ["Si", 0.5, 0.5, 0.349], ["Si", 0.6667, 0.8333, 0.349], ["Si", 0.5, 1.0, 0.349], ["Si", 0.6667, 0.3333, 0.349], ["Si", 0.8333, 0.6667, 0.349], ["Si", 0.8333, 0.1667, 0.349], ["C", 0.1667, 0.6667, 0.3363], ["C", 0.3333, 0.0, 0.3363], ["C", 0.1667, 0.1667, 0.3363], ["C", 0.3333, 0.5, 0.3363], ["C", 0.5, 0.8333, 0.3363], ["C", 0.5, 0.3333, 0.3363], ["C", 0.6667, 0.6667, 0.3363], ["C", 0.8333, 0.0, 0.3363], ["C", 0.6667, 0.1667, 0.3363], ["C", 0.8333, 0.5, 0.3363], ["C", 0.0, 0.8333, 0.3363], ["C", 0.0, 0.3333, 0.3363], ["H", 0.1667, 0.6667, 0.3148], ["H", 0.3333, 0.0, 0.3148], ["H", 0.1667, 0.1667, 0.3148], ["H", 0.3333, 0.5, 0.3148], ["H", 0.5, 0.8333, 0.3148], ["H", 0.5, 0.3333, 0.3148], ["H", 0.6667, 0.6667, 0.3148], ["H", 0.8333, 0.0, 0.3148], ["H", 0.6667, 0.1667, 0.3148], ["H", 0.8333, 0.5, 0.3148], ["H", 0.0, 0.8333, 0.3148], ["H", 0.0, 0.3333, 0.3148], ["Si", 0.992, 0.4996, 0.0012], ["Si", 0.1636, 0.8392, 0.9978], ["Si", 0.0008, 0.9987, 0.9998], ["Si", 0.1611, 0.3365, 0.0017], ["Si", 0.3321, 0.6609, 0.9996], ["Si", 0.3342, 0.1804, 0.0001], ["Si", 0.5043, 0.5006, 0.0009], ["Si", 0.6669, 0.8386, 0.0003], ["Si", 0.5023, 0.0013, 0.0], ["Si", 0.6702, 0.3355, 0.0024], ["Si", 0.8319, 0.6614, 0.0013], ["Si", 0.8292, 0.1638, 0.0009], ["C", 0.1662, 0.6689, 0.0104], ["C", 0.3339, 0.0063, 0.01], ["C", 0.1638, 0.1688, 0.0127], ["C", 0.3345, 0.4979, 0.0131], ["C", 0.496, 0.8311, 0.0124], ["C", 0.5028, 0.3357, 0.0136], ["C", 0.6672, 0.6703, 0.0118], ["C", 0.8352, 0.0006, 0.0129], ["C", 0.6652, 0.166, 0.0136], ["C", 0.8319, 0.5001, 0.0156], ["C", 0.998, 0.8318, 0.0126], ["C", 0.994, 0.3331, 0.0132], ["Si", 0.1667, 0.6677, 0.05], ["Si", 0.3334, 0.0012, 0.0499], ["Si", 0.166, 0.1669, 0.0509], ["Si", 0.3339, 0.4997, 0.051], ["Si", 0.499, 0.8326, 0.0506], ["Si", 0.5002, 0.3335, 0.0514], ["Si", 0.6668, 0.6676, 0.0507], ["Si", 0.834, 0.0, 0.0509], ["Si", 0.6665, 0.1665, 0.0513], ["Si", 0.8334, 0.5001, 0.0522], ["Si", 0.9998, 0.8329, 0.0507], ["Si", 0.9983, 0.333, 0.0511], ["C", 0.1667, 0.5, 0.0633], ["C", 0.3333, 0.8333, 0.0633], ["C", 0.1667, 1.0, 0.0633], ["C", 0.3333, 0.3333, 0.0633], ["C", 0.5, 0.6667, 0.0633], ["C", 0.5, 0.1667, 0.0633], ["C", 0.6667, 0.5, 0.0633], ["C", 0.8333, 0.8333, 0.0633], ["C", 0.6667, 1.0, 0.0633], ["C", 0.8333, 0.3333, 0.0633], ["C", 0.0, 0.6667, 0.0633], ["C", 0.0, 0.1667, 0.0633], ["Si", 0.1667, 0.5, 0.1014], ["Si", 0.3333, 0.8333, 0.1014], ["Si", 0.1667, 1.0, 0.1014], ["Si", 0.3333, 0.3333, 0.1014], ["Si", 0.5, 0.6667, 0.1014], ["Si", 0.5, 0.1667, 0.1014], ["Si", 0.6667, 0.5, 0.1014], ["Si", 0.8333, 0.8333, 0.1014], ["Si", 0.6667, 1.0, 0.1014], ["Si", 0.8333, 0.3333, 0.1014], ["Si", 0.0, 0.6667, 0.1014], ["Si", 0.0, 0.1667, 0.1014], ["C", 0.1667, 0.6667, 0.1141], ["C", 0.3333, 0.0, 0.1141], ["C", 0.1667, 0.1667, 0.1141], ["C", 0.3333, 0.5, 0.1141], ["C", 0.5, 0.8333, 0.1141], ["C", 0.5, 0.3333, 0.1141], ["C", 0.6667, 0.6667, 0.1141], ["C", 0.8333, 0.0, 0.1141], ["C", 0.6667, 0.1667, 0.1141], ["C", 0.8333, 0.5, 0.1141], ["C", 0.0, 0.8333, 0.1141], ["C", 0.0, 0.3333, 0.1141], ["Si", 0.1667, 0.6667, 0.1521], ["Si", 0.3333, 0.0, 0.1521], ["Si", 0.1667, 0.1667, 0.1521], ["Si", 0.3333, 0.5, 0.1521], ["Si", 0.5, 0.8333, 0.1521], ["Si", 0.5, 0.3333, 0.1521], ["Si", 0.6667, 0.6667, 0.1521], ["Si", 0.8333, 0.0, 0.1521], ["Si", 0.6667, 0.1667, 0.1521], ["Si", 0.8333, 0.5, 0.1521], ["Si", 0.0, 0.8333, 0.1521], ["Si", 0.0, 0.3333, 0.1521], ["C", 1.0, 0.5, 0.1647], ["C", 0.1667, 0.8333, 0.1647], ["C", 0.0, 0.0, 0.1647], ["C", 0.1667, 0.3333, 0.1647], ["C", 0.3333, 0.6667, 0.1647], ["C", 0.3333, 0.1667, 0.1647], ["C", 0.5, 0.5, 0.1647], ["C", 0.6667, 0.8333, 0.1647], ["C", 0.5, 1.0, 0.1647], ["C", 0.6667, 0.3333, 0.1647], ["C", 0.8333, 0.6667, 0.1647], ["C", 0.8333, 0.1667, 0.1647], ["Si", 1.0, 0.5, 0.2028], ["Si", 0.1667, 0.8333, 0.2028], ["Si", 0.0, 0.0, 0.2028], ["Si", 0.1667, 0.3333, 0.2028], ["Si", 0.3333, 0.6667, 0.2028], ["Si", 0.3333, 0.1667, 0.2028], ["Si", 0.5, 0.5, 0.2028], ["Si", 0.6667, 0.8333, 0.2028], ["Si", 0.5, 1.0, 0.2028], ["Si", 0.6667, 0.3333, 0.2028], ["Si", 0.8333, 0.6667, 0.2028], ["Si", 0.8333, 0.1667, 0.2028], ["C", 0.1667, 0.6667, 0.2155], ["C", 0.3333, 0.0, 0.2155], ["C", 0.1667, 0.1667, 0.2155], ["C", 0.3333, 0.5, 0.2155], ["C", 0.5, 0.8333, 0.2155], ["C", 0.5, 0.3333, 0.2155], ["C", 0.6667, 0.6667, 0.2155], ["C", 0.8333, 0.0, 0.2155], ["C", 0.6667, 0.1667, 0.2155], ["C", 0.8333, 0.5, 0.2155], ["C", 0.0, 0.8333, 0.2155], ["C", 0.0, 0.3333, 0.2155], ["H", 0.1667, 0.6667, 0.2371], ["H", 0.3333, 0.0, 0.2371], ["H", 0.1667, 0.1667, 0.2371], ["H", 0.3333, 0.5, 0.2371], ["H", 0.5, 0.8333, 0.2371], ["H", 0.5, 0.3333, 0.2371], ["H", 0.6667, 0.6667, 0.2371], ["H", 0.8333, 0.0, 0.2371], ["H", 0.6667, 0.1667, 0.2371], ["H", 0.8333, 0.5, 0.2371], ["H", 0.0, 0.8333, 0.2371], ["H", 0.0, 0.3333, 0.2371], ["O", 0.2191, 0.3544, 0.8352], ["Ti", 0.4193, 0.7672, 0.6955], ["Ti", 0.1817, 0.4016, 0.801], ["O", 0.5541, 0.3702, 0.769], ["Ti", 0.7101, 0.4949, 0.6139], ["O", 0.8277, 0.1881, 0.5858], ["O", 0.2553, 0.2153, 0.6343], ["O", 0.1139, 0.3112, 0.7663], ["O", 0.3748, 0.6593, 0.7602], ["O", 0.7135, 0.1017, 0.6414], ["O", 0.1707, 0.3551, 0.5844], ["Ti", 0.9749, 0.4843, 0.7207], ["O", 0.2792, 0.8295, 0.6952], ["O", 0.1881, 0.2313, 0.8794], ["O", 0.8586, 0.6569, 0.5855], ["P", 0.2374, 0.6695, 0.7691], ["P", 0.4818, 0.4696, 0.7679], ["O", 0.4875, 0.9728, 0.5841], ["O", 0.5504, 0.9186, 0.6737], ["O", 0.9518, 0.0622, 0.8069], ["O", 0.5322, 0.2223, 0.7269], ["O", 0.3222, 0.6619, 0.5836], ["O", 0.6713, 0.004, 0.9246], ["O", 0.6341, 0.9042, 0.7758], ["O", 0.2054, 0.5808, 0.7966], ["P", 0.1276, 0.3101, 0.862], ["O", 0.083, 0.8646, 0.6733], ["O", 0.3306, 0.6273, 0.9668], ["O", 0.7929, 0.7703, 0.6782], ["O", 0.1925, 0.6736, 0.625], ["O", 0.1425, 0.5163, 0.9293], ["O", 0.5065, 0.7646, 0.6197], ["O", 0.9852, 0.0814, 0.7424], ["Ti", 0.2972, 0.1647, 0.8985], ["O", 0.7491, 0.1094, 0.8198], ["O", 0.0184, 0.9986, 0.9673], ["O", 0.9587, 0.4926, 0.9688], ["O", 0.3261, 0.4305, 0.9357], ["O", 0.8388, 0.1844, 0.7632], ["O", 0.5251, 0.6449, 0.6906], ["P", 0.599, 0.7153, 0.6042], ["O", 0.1191, 0.4273, 0.8752], ["O", 0.9875, 0.3064, 0.7234], ["P", 0.9161, 0.1583, 0.8222], ["P", 0.9823, 0.2227, 0.7485], ["O", 0.0207, 0.6742, 0.7086], ["O", 0.6846, 0.8392, 0.5836], ["O", 0.379, 0.381, 0.6713], ["Ti", 0.3475, 0.4482, 0.7034], ["O", 0.599, 0.6225, 0.7749], ["O", 0.1461, 0.3606, 0.9694], ["O", 0.5222, 0.569, 0.5864], ["Ti", 0.5699, 0.7569, 0.7526], ["O", 0.7072, 0.7392, 0.7266], ["O", 0.3613, 0.4103, 0.7882], ["P", 0.4885, 0.2123, 0.756], ["O", 0.5204, 0.4908, 0.9674], ["O", 0.3573, 0.0849, 0.88], ["O", 0.1919, 0.0453, 0.9294], ["O", 0.5146, 0.8403, 0.7245], ["P", 0.3712, 0.3701, 0.6405], ["O", 0.5486, 0.1398, 0.7745], ["P", 0.8228, 0.4905, 0.9544], ["Ti", 0.0406, 0.6904, 0.6087], ["O", 0.6592, 0.3746, 0.5843], ["O", 0.6645, 0.5184, 0.6979], ["O", 0.8951, 0.6368, 0.6343], ["O", 0.7645, 0.3721, 0.6284], ["O", 0.0977, 0.88, 0.6225], ["O", 0.1489, 0.9367, 0.7201], ["O", 0.4384, 0.4708, 0.7382], ["Ti", 0.1325, 0.0592, 0.6113], ["O", 0.8042, 0.1389, 0.9681], ["O", 0.291, 0.136, 0.5857], ["O", 0.968, 0.9991, 0.6378], ["O", 0.0017, 0.0172, 0.5843], ["O", 0.9516, 0.8052, 0.9308], ["O", 0.2293, 0.2483, 0.7136], ["Ti", 0.1785, 0.4864, 0.6095], ["O", 0.8216, 0.6238, 0.9693], ["O", 0.861, 0.4033, 0.6876], ["O", 0.2673, 0.5572, 0.7009], ["O", 0.1935, 0.8229, 0.5836], ["P", 0.0722, 0.9208, 0.945], ["O", 0.3245, 0.4775, 0.6302], ["Ti", 0.9319, 0.8296, 0.6488], ["O", 0.5324, 0.003, 0.9674], ["P", 0.4173, 0.3647, 0.948], ["O", 0.1549, 0.8627, 0.9655], ["O", 0.2669, 0.8182, 0.7727], ["O", 0.668, 0.8667, 0.9676], ["P", 0.2267, 0.4895, 0.9484], ["O", 0.5782, 0.1709, 0.6746], ["P", 0.68, 0.6718, 0.6985], ["Ti", 0.6917, 0.3533, 0.7006], ["O", 0.965, 0.1782, 0.8527], ["O", 0.8001, 0.4197, 0.7337], ["P", 0.6699, 0.0038, 0.9534], ["O", 0.6894, 0.3534, 0.9696], ["O", 0.4658, 0.3161, 0.9244], ["O", 0.9888, 0.3173, 0.8116], ["O", 0.5222, 0.4068, 0.6307], ["P", 0.1329, 0.823, 0.6987], ["Ti", 0.169, 0.102, 0.7348], ["Ti", 0.3738, 0.8347, 0.6084], ["O", 0.3343, 0.2347, 0.9683], ["P", 0.5691, 0.0492, 0.657], ["O", 0.4396, 0.9795, 0.6368], ["Ti", 0.683, 0.0825, 0.7847], ["Ti", 0.8364, 0.2578, 0.62], ["O", 0.0262, 0.3613, 0.6298], ["O", 0.8125, 0.4822, 0.9256], ["O", 0.018, 0.5172, 0.5859], ["O", 0.1106, 0.5714, 0.7499], ["O", 0.3236, 0.1442, 0.7588], ["O", 0.6975, 0.6935, 0.6232]]}, "structure_after_r2scan": {"lattice_angstrom": [[9.228, 5.328, 0.0], [-9.228, 5.328, 0.0], [0.0, 0.0, 49.658]], "sites_fractional": [["Si", 0.0036, 0.5003, 0.5517], ["Si", 0.1707, 0.8316, 0.5499], ["Si", 0.0014, 0.0009, 0.5524], ["Si", 0.168, 0.3347, 0.5513], ["Si", 0.3317, 0.6651, 0.5504], ["Si", 0.326, 0.1597, 0.5536], ["Si", 0.5016, 0.5086, 0.5518], ["Si", 0.6711, 0.8331, 0.5505], ["Si", 0.4976, 0.9951, 0.5522], ["Si", 0.665, 0.3386, 0.5522], ["Si", 0.8411, 0.6641, 0.5524], ["Si", 0.8327, 0.1705, 0.5531], ["C", 0.1667, 0.6646, 0.5375], ["C", 0.3357, 0.0005, 0.5389], ["C", 0.1659, 0.1669, 0.5394], ["C", 0.3344, 0.5006, 0.5385], ["C", 0.5025, 0.8317, 0.539], ["C", 0.4946, 0.334, 0.5411], ["C", 0.6729, 0.6668, 0.5392], ["C", 0.8345, 0.0031, 0.5401], ["C", 0.6639, 0.1675, 0.5408], ["C", 0.8355, 0.4979, 0.5389], ["C", 0.0023, 0.8342, 0.5395], ["C", 0.0, 0.3329, 0.5394], ["Si", 0.1663, 0.6657, 0.5005], ["Si", 0.334, 0.0005, 0.5012], ["Si", 0.1666, 0.1666, 0.5015], ["Si", 0.3335, 0.4998, 0.5009], ["Si", 0.5003, 0.833, 0.5011], ["Si", 0.4981, 0.3332, 0.502], ["Si", 0.668, 0.6662, 0.5012], ["Si", 0.8339, 0.0011, 0.5016], ["Si", 0.666, 0.1669, 0.5019], ["Si", 0.834, 0.4996, 0.5012], ["Si", 0.0001, 0.8333, 0.5014], ["Si", 0.9996, 0.3331, 0.5014], ["C", 0.1667, 0.5, 0.4886], ["C", 0.3333, 0.8333, 0.4886], ["C", 0.1667, 1.0, 0.4886], ["C", 0.3333, 0.3333, 0.4886], ["C", 0.5, 0.6667, 0.4886], ["C", 0.5, 0.1667, 0.4886], ["C", 0.6667, 0.5, 0.4886], ["C", 0.8333, 0.8333, 0.4886], ["C", 0.6667, 1.0, 0.4886], ["C", 0.8333, 0.3333, 0.4886], ["C", 0.0, 0.6667, 0.4886], ["C", 0.0, 0.1667, 0.4886], ["Si", 0.1667, 0.5, 0.4505], ["Si", 0.3333, 0.8333, 0.4505], ["Si", 0.1667, 1.0, 0.4505], ["Si", 0.3333, 0.3333, 0.4505], ["Si", 0.5, 0.6667, 0.4505], ["Si", 0.5, 0.1667, 0.4505], ["Si", 0.6667, 0.5, 0.4505], ["Si", 0.8333, 0.8333, 0.4505], ["Si", 0.6667, 1.0, 0.4505], ["Si", 0.8333, 0.3333, 0.4505], ["Si", 0.0, 0.6667, 0.4505], ["Si", 0.0, 0.1667, 0.4505], ["C", 0.1667, 0.6667, 0.4378], ["C", 0.3333, 0.0, 0.4378], ["C", 0.1667, 0.1667, 0.4378], ["C", 0.3333, 0.5, 0.4378], ["C", 0.5, 0.8333, 0.4378], ["C", 0.5, 0.3333, 0.4378], ["C", 0.6667, 0.6667, 0.4378], ["C", 0.8333, 0.0, 0.4378], ["C", 0.6667, 0.1667, 0.4378], ["C", 0.8333, 0.5, 0.4378], ["C", 0.0, 0.8333, 0.4378], ["C", 0.0, 0.3333, 0.4378], ["Si", 0.1667, 0.6667, 0.3997], ["Si", 0.3333, 0.0, 0.3997], ["Si", 0.1667, 0.1667, 0.3997], ["Si", 0.3333, 0.5, 0.3997], ["Si", 0.5, 0.8333, 0.3997], ["Si", 0.5, 0.3333, 0.3997], ["Si", 0.6667, 0.6667, 0.3997], ["Si", 0.8333, 0.0, 0.3997], ["Si", 0.6667, 0.1667, 0.3997], ["Si", 0.8333, 0.5, 0.3997], ["Si", 0.0, 0.8333, 0.3997], ["Si", 0.0, 0.3333, 0.3997], ["C", 1.0, 0.5, 0.3872], ["C", 0.1667, 0.8333, 0.3872], ["C", 0.0, 0.0, 0.3872], ["C", 0.1667, 0.3333, 0.3872], ["C", 0.3333, 0.6667, 0.3872], ["C", 0.3333, 0.1667, 0.3872], ["C", 0.5, 0.5, 0.3872], ["C", 0.6667, 0.8333, 0.3872], ["C", 0.5, 1.0, 0.3872], ["C", 0.6667, 0.3333, 0.3872], ["C", 0.8333, 0.6667, 0.3872], ["C", 0.8333, 0.1667, 0.3872], ["Si", 1.0, 0.5, 0.349], ["Si", 0.1667, 0.8333, 0.349], ["Si", 0.0, 0.0, 0.349], ["Si", 0.1667, 0.3333, 0.349], ["Si", 0.3333, 0.6667, 0.349], ["Si", 0.3333, 0.1667, 0.349], ["Si", 0.5, 0.5, 0.349], ["Si", 0.6667, 0.8333, 0.349], ["Si", 0.5, 1.0, 0.349], ["Si", 0.6667, 0.3333, 0.349], ["Si", 0.8333, 0.6667, 0.349], ["Si", 0.8333, 0.1667, 0.349], ["C", 0.1667, 0.6667, 0.3363], ["C", 0.3333, 0.0, 0.3363], ["C", 0.1667, 0.1667, 0.3363], ["C", 0.3333, 0.5, 0.3363], ["C", 0.5, 0.8333, 0.3363], ["C", 0.5, 0.3333, 0.3363], ["C", 0.6667, 0.6667, 0.3363], ["C", 0.8333, 0.0, 0.3363], ["C", 0.6667, 0.1667, 0.3363], ["C", 0.8333, 0.5, 0.3363], ["C", 0.0, 0.8333, 0.3363], ["C", 0.0, 0.3333, 0.3363], ["H", 0.1667, 0.6667, 0.3148], ["H", 0.3333, 0.0, 0.3148], ["H", 0.1667, 0.1667, 0.3148], ["H", 0.3333, 0.5, 0.3148], ["H", 0.5, 0.8333, 0.3148], ["H", 0.5, 0.3333, 0.3148], ["H", 0.6667, 0.6667, 0.3148], ["H", 0.8333, 0.0, 0.3148], ["H", 0.6667, 0.1667, 0.3148], ["H", 0.8333, 0.5, 0.3148], ["H", 0.0, 0.8333, 0.3148], ["H", 0.0, 0.3333, 0.3148], ["Si", 0.9926, 0.4993, 0.0008], ["Si", 0.1632, 0.8378, 0.9977], ["Si", 0.0007, 0.998, 0.9996], ["Si", 0.1609, 0.336, 0.0009], ["Si", 0.3312, 0.6607, 0.9991], ["Si", 0.3338, 0.18, 0.9998], ["Si", 0.5044, 0.5004, 0.0009], ["Si", 0.6666, 0.8377, 0.9998], ["Si", 0.502, 0.001, 0.9995], ["Si", 0.6702, 0.3351, 0.0019], ["Si", 0.832, 0.6614, 0.0009], ["Si", 0.8292, 0.1633, 0.0005], ["C", 0.1662, 0.6685, 0.0104], ["C", 0.3338, 0.0059, 0.0097], ["C", 0.1633, 0.1686, 0.0124], ["C", 0.3341, 0.4979, 0.0127], ["C", 0.4957, 0.8305, 0.0121], ["C", 0.5027, 0.3351, 0.0135], ["C", 0.6674, 0.6701, 0.0116], ["C", 0.8351, 0.9999, 0.0127], ["C", 0.6651, 0.1658, 0.0133], ["C", 0.832, 0.4999, 0.0153], ["C", 0.998, 0.8314, 0.0126], ["C", 0.9942, 0.3326, 0.0128], ["Si", 0.1666, 0.6675, 0.0498], ["Si", 0.3335, 0.0013, 0.0497], ["Si", 0.1658, 0.167, 0.0506], ["Si", 0.3337, 0.4996, 0.0507], ["Si", 0.4988, 0.8324, 0.0504], ["Si", 0.5003, 0.3333, 0.0511], ["Si", 0.667, 0.6677, 0.0505], ["Si", 0.834, 0.9999, 0.0506], ["Si", 0.6664, 0.1665, 0.0509], ["Si", 0.8333, 0.4999, 0.0519], ["Si", 0.9996, 0.8326, 0.0505], ["Si", 0.9981, 0.3326, 0.0508], ["C", 0.1667, 0.5, 0.0633], ["C", 0.3333, 0.8333, 0.0633], ["C", 0.1667, 1.0, 0.0633], ["C", 0.3333, 0.3333, 0.0633], ["C", 0.5, 0.6667, 0.0633], ["C", 0.5, 0.1667, 0.0633], ["C", 0.6667, 0.5, 0.0633], ["C", 0.8333, 0.8333, 0.0633], ["C", 0.6667, 1.0, 0.0633], ["C", 0.8333, 0.3333, 0.0633], ["C", 0.0, 0.6667, 0.0633], ["C", 0.0, 0.1667, 0.0633], ["Si", 0.1667, 0.5, 0.1014], ["Si", 0.3333, 0.8333, 0.1014], ["Si", 0.1667, 1.0, 0.1014], ["Si", 0.3333, 0.3333, 0.1014], ["Si", 0.5, 0.6667, 0.1014], ["Si", 0.5, 0.1667, 0.1014], ["Si", 0.6667, 0.5, 0.1014], ["Si", 0.8333, 0.8333, 0.1014], ["Si", 0.6667, 1.0, 0.1014], ["Si", 0.8333, 0.3333, 0.1014], ["Si", 0.0, 0.6667, 0.1014], ["Si", 0.0, 0.1667, 0.1014], ["C", 0.1667, 0.6667, 0.1141], ["C", 0.3333, 0.0, 0.1141], ["C", 0.1667, 0.1667, 0.1141], ["C", 0.3333, 0.5, 0.1141], ["C", 0.5, 0.8333, 0.1141], ["C", 0.5, 0.3333, 0.1141], ["C", 0.6667, 0.6667, 0.1141], ["C", 0.8333, 0.0, 0.1141], ["C", 0.6667, 0.1667, 0.1141], ["C", 0.8333, 0.5, 0.1141], ["C", 0.0, 0.8333, 0.1141], ["C", 0.0, 0.3333, 0.1141], ["Si", 0.1667, 0.6667, 0.1521], ["Si", 0.3333, 0.0, 0.1521], ["Si", 0.1667, 0.1667, 0.1521], ["Si", 0.3333, 0.5, 0.1521], ["Si", 0.5, 0.8333, 0.1521], ["Si", 0.5, 0.3333, 0.1521], ["Si", 0.6667, 0.6667, 0.1521], ["Si", 0.8333, 0.0, 0.1521], ["Si", 0.6667, 0.1667, 0.1521], ["Si", 0.8333, 0.5, 0.1521], ["Si", 0.0, 0.8333, 0.1521], ["Si", 0.0, 0.3333, 0.1521], ["C", 1.0, 0.5, 0.1647], ["C", 0.1667, 0.8333, 0.1647], ["C", 0.0, 0.0, 0.1647], ["C", 0.1667, 0.3333, 0.1647], ["C", 0.3333, 0.6667, 0.1647], ["C", 0.3333, 0.1667, 0.1647], ["C", 0.5, 0.5, 0.1647], ["C", 0.6667, 0.8333, 0.1647], ["C", 0.5, 1.0, 0.1647], ["C", 0.6667, 0.3333, 0.1647], ["C", 0.8333, 0.6667, 0.1647], ["C", 0.8333, 0.1667, 0.1647], ["Si", 1.0, 0.5, 0.2028], ["Si", 0.1667, 0.8333, 0.2028], ["Si", 0.0, 0.0, 0.2028], ["Si", 0.1667, 0.3333, 0.2028], ["Si", 0.3333, 0.6667, 0.2028], ["Si", 0.3333, 0.1667, 0.2028], ["Si", 0.5, 0.5, 0.2028], ["Si", 0.6667, 0.8333, 0.2028], ["Si", 0.5, 1.0, 0.2028], ["Si", 0.6667, 0.3333, 0.2028], ["Si", 0.8333, 0.6667, 0.2028], ["Si", 0.8333, 0.1667, 0.2028], ["C", 0.1667, 0.6667, 0.2155], ["C", 0.3333, 0.0, 0.2155], ["C", 0.1667, 0.1667, 0.2155], ["C", 0.3333, 0.5, 0.2155], ["C", 0.5, 0.8333, 0.2155], ["C", 0.5, 0.3333, 0.2155], ["C", 0.6667, 0.6667, 0.2155], ["C", 0.8333, 0.0, 0.2155], ["C", 0.6667, 0.1667, 0.2155], ["C", 0.8333, 0.5, 0.2155], ["C", 0.0, 0.8333, 0.2155], ["C", 0.0, 0.3333, 0.2155], ["H", 0.1667, 0.6667, 0.2371], ["H", 0.3333, 0.0, 0.2371], ["H", 0.1667, 0.1667, 0.2371], ["H", 0.3333, 0.5, 0.2371], ["H", 0.5, 0.8333, 0.2371], ["H", 0.5, 0.3333, 0.2371], ["H", 0.6667, 0.6667, 0.2371], ["H", 0.8333, 0.0, 0.2371], ["H", 0.6667, 0.1667, 0.2371], ["H", 0.8333, 0.5, 0.2371], ["H", 0.0, 0.8333, 0.2371], ["H", 0.0, 0.3333, 0.2371], ["O", 0.2534, 0.3304, 0.8397], ["Ti", 0.4629, 0.7322, 0.6978], ["Ti", 0.2182, 0.3639, 0.8041], ["O", 0.5911, 0.3296, 0.7724], ["Ti", 0.7109, 0.4832, 0.6142], ["O", 0.8289, 0.1839, 0.5859], ["O", 0.2482, 0.1998, 0.6336], ["O", 0.1501, 0.2752, 0.7688], ["O", 0.4101, 0.6222, 0.7614], ["O", 0.7275, 0.0783, 0.6412], ["O", 0.1743, 0.3519, 0.584], ["Ti", 0.0094, 0.4424, 0.7225], ["O", 0.3212, 0.7926, 0.6989], ["O", 0.2347, 0.1158, 0.8644], ["O", 0.8617, 0.6514, 0.5852], ["P", 0.2716, 0.6297, 0.7709], ["P", 0.5174, 0.4277, 0.7712], ["O", 0.4821, 0.9636, 0.5849], ["O", 0.5803, 0.881, 0.6736], ["O", 0.9977, 0.0258, 0.8086], ["O", 0.5702, 0.1774, 0.7312], ["O", 0.3237, 0.6584, 0.5832], ["O", 0.6715, 0.0031, 0.9242], ["O", 0.6685, 0.8622, 0.7785], ["O", 0.2413, 0.5416, 0.7984], ["P", 0.1795, 0.2238, 0.8638], ["O", 0.1346, 0.8374, 0.6761], ["O", 0.3247, 0.6279, 0.9661], ["O", 0.8312, 0.7286, 0.6819], ["O", 0.1977, 0.6613, 0.6241], ["O", 0.1472, 0.5112, 0.9266], ["O", 0.5045, 0.7462, 0.6197], ["O", 0.0246, 0.0431, 0.7448], ["Ti", 0.3246, 0.1468, 0.9002], ["O", 0.7884, 0.061, 0.8232], ["O", 0.0177, 0.9942, 0.967], ["O", 0.9618, 0.4937, 0.9682], ["O", 0.333, 0.4359, 0.9361], ["O", 0.8736, 0.1403, 0.7655], ["O", 0.5628, 0.6043, 0.6929], ["P", 0.5944, 0.6956, 0.6037], ["O", 0.2023, 0.2915, 0.8909], ["O", 0.024, 0.2645, 0.7258], ["P", 0.9564, 0.1153, 0.8247], ["P", 0.0196, 0.1828, 0.7511], ["O", 0.0584, 0.6313, 0.7085], ["O", 0.6824, 0.8239, 0.5839], ["O", 0.3832, 0.3508, 0.6713], ["Ti", 0.3844, 0.4105, 0.7061], ["O", 0.6328, 0.5812, 0.7784], ["O", 0.1447, 0.3606, 0.9685], ["O", 0.5116, 0.5551, 0.5851], ["Ti", 0.6055, 0.7134, 0.7552], ["O", 0.7419, 0.6903, 0.7299], ["O", 0.395, 0.3671, 0.7912], ["P", 0.5259, 0.17, 0.7602], ["O", 0.5234, 0.4923, 0.9675], ["O", 0.4177, 0.0687, 0.8956], ["O", 0.195, 0.0453, 0.9298], ["O", 0.5672, 0.8062, 0.7258], ["P", 0.3705, 0.3506, 0.6405], ["O", 0.5868, 0.0988, 0.7789], ["P", 0.8251, 0.4913, 0.9541], ["Ti", 0.0444, 0.6803, 0.6068], ["O", 0.662, 0.3706, 0.5842], ["O", 0.6925, 0.4713, 0.6998], ["O", 0.9034, 0.6312, 0.6337], ["O", 0.7645, 0.3579, 0.629], ["O", 0.1299, 0.87, 0.6251], ["O", 0.1829, 0.8907, 0.724], ["O", 0.475, 0.4307, 0.7416], ["Ti", 0.1382, 0.0372, 0.6116], ["O", 0.8045, 0.1375, 0.9676], ["O", 0.2932, 0.1267, 0.5856], ["O", 0.9828, 0.9666, 0.6408], ["O", 0.004, 0.0004, 0.5853], ["O", 0.9566, 0.8079, 0.9292], ["O", 0.275, 0.2041, 0.7163], ["Ti", 0.1844, 0.4775, 0.6102], ["O", 0.8241, 0.6252, 0.9687], ["O", 0.8914, 0.3572, 0.6899], ["O", 0.3081, 0.5215, 0.7041], ["O", 0.1805, 0.8161, 0.5822], ["P", 0.0739, 0.9194, 0.9449], ["O", 0.3271, 0.4627, 0.6317], ["Ti", 0.9781, 0.8129, 0.6535], ["O", 0.5323, 0.0023, 0.9668], ["P", 0.4194, 0.3667, 0.9482], ["O", 0.1527, 0.857, 0.9652], ["O", 0.3013, 0.7786, 0.7739], ["O", 0.6676, 0.8652, 0.9671], ["P", 0.227, 0.4887, 0.9475], ["O", 0.6034, 0.1313, 0.6788], ["P", 0.7159, 0.6279, 0.7015], ["Ti", 0.7239, 0.3093, 0.704], ["O", 0.0072, 0.1353, 0.8553], ["O", 0.8372, 0.3821, 0.736], ["P", 0.6698, 0.0027, 0.9531], ["O", 0.6914, 0.3542, 0.969], ["O", 0.4737, 0.3188, 0.9255], ["O", 0.0225, 0.2731, 0.8139], ["O", 0.5165, 0.3828, 0.629], ["P", 0.1741, 0.785, 0.7016], ["Ti", 0.2081, 0.0603, 0.7382], ["Ti", 0.38, 0.8221, 0.6098], ["O", 0.3325, 0.2366, 0.9682], ["P", 0.5899, 0.0145, 0.6592], ["O", 0.4553, 0.9531, 0.6404], ["Ti", 0.7216, 0.04, 0.7881], ["Ti", 0.8373, 0.244, 0.6208], ["O", 0.0277, 0.3512, 0.6291], ["O", 0.8169, 0.484, 0.9253], ["O", 0.0197, 0.5118, 0.5852], ["O", 0.1455, 0.5309, 0.7517], ["O", 0.361, 0.1023, 0.7626], ["O", 0.6848, 0.6627, 0.6224]]}, "definitions": "The barrier for holes is the channel's valence edge less the insulator's, and that for electrons is the insulator's conduction edge less the channel's. By our own rule, the glass's valence edge passes over one filled level for every 20 anions, which in oxides usually puts it 0.2 to 0.7 eV under the highest, and with nitrogen can put it further. Its conduction edge passes over up to as many empty levels that are spread over fewer than ten atoms.", "run_times": ["r²SCAN and HSE06 on the channel's crystal (8 atoms): 8 s on 16 vCPUs (Intel Xeon).", "melt, quench and vibrations of the glass with PET-MAD, 6 runs (104 atoms): 1,196 to 1,385 s each on 4 vCPUs (Intel Xeon).", "r²SCAN relaxation of the glass in the DFT code, 6 runs (104 atoms): 151 to 1,055 s each on 16 vCPUs (AMD EPYC, Intel Xeon).", "levels of the glass in the DFT code, once with HSE06 and twice with dielectric-dependent PBE0, 6 runs (104 atoms): 420 to 605 s each on 16 vCPUs (AMD EPYC, Intel Xeon).", "melt and quench of the insulator on the channel with PET-MAD, 10 runs (284 atoms): 857 to 1,917 s each on 16 vCPUs (AMD EPYC, Intel Xeon).", "r²SCAN relaxation of the stack in the DFT code, 10 runs (380 atoms): 222 to 725 s each on 16 vCPUs (AMD EPYC, Intel Xeon)."]}